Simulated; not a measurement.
{"title": "BH₂* + H* → BH* + H₂(g), at the two atoms of one dimer (Ge–BH₂ and Ge–H) on otherwise H-covered Ge(001)-2×1", "sort": "elimination from an adsorbed fragment", "process": "epitaxy on Ge from the vapour, or its doping, pretreatment or contamination", "equation": "BH₂* + H* → BH* + H₂(g)", "surface": "H-covered Ge(001)-2×1: rows of dimers, eight to a cell. Each dangling bond bears H, except at the reacting site. The site is the two atoms of one dimer (Ge and Ge), of which the first bears BH₂ and the second H. In the equation, * marks a group on the surface.", "series": [{"series": "elimination from an adsorbed fragment, as the reaction changes (crystal: Ge; face: (001)-2×1; cover of the other sites: H; site: the two atoms of one dimer)", "what_changes": "the reaction", "here": "BH₂* + H* → BH* + H₂(g), at the two atoms of one dimer (Ge–BH₂ and Ge–H)"}, {"series": "elimination from an adsorbed fragment, as the crystal changes (reaction: BH₂* + H* → BH* + H₂(g); face: (001)-2×1; cover of the other sites: H; site: the two atoms of one dimer)", "what_changes": "the crystal", "here": "Ge, at the two atoms of one dimer (Ge–BH₂ and Ge–H)"}, {"series": "elimination from an adsorbed fragment, as the face changes (reaction: BH₂* + H* → BH* + H₂(g); crystal: Ge; cover of the other sites: H)", "what_changes": "the face", "here": "(001)-2×1, at the two atoms of one dimer (Ge–BH₂ and Ge–H)"}, {"series": "elimination from an adsorbed fragment, as the site changes (reaction: BH₂* + H* → BH* + H₂(g); crystal: Ge; face: (001)-2×1; cover of the other sites: H)", "what_changes": "the site", "here": "at the two atoms of one dimer (Ge–BH₂ and Ge–H)"}], "method": {"slab": "The slab has 7 atomic layers, and was built at the bulk's r²SCAN+rVV10 lattice constants. Its lowest two layers are held, as is the underside's ending of H. The top's reconstruction and cover were chosen, and weren't tested against others. For this record DFT relaxed all but the 64 held atoms of the slab's 162 (BGe₁₁₂H₄₉), in a periodic cell of 16.00 by 16.00 Å at 90° (2.56 nm²) that is 25 Å high.", "dft": "Plane-wave PAW DFT in our DFT code, with a cutoff of 510 eV (around which the plane waves fade out), the single k-point (0.25, 0.25), Gaussian smearing of 0.02 eV and a dipole correction. Each gas is one molecule in a box, at the same cutoff. Structures were converged on r²SCAN+rVV10's own forces, to 0.03 eV/Å unless a doubt says otherwise, by our optimiser, in which a learned potential only chooses the next point. Each energy is then a single point with a search for lower electronic states, magnetic ones included. The values in HSE06-D3(BJ), rev-vdW-DF2, RPBE and ωB97M-V are such single points on r²SCAN+rVV10's structures, and not those methods' own minima or saddles. RPBE has no dispersion term, so can put a state that dispersion binds, as it does a large adsorbed molecule, far too high. The values on a finer k-mesh are single points on the same structures. VASP 6.6.1 repeated r²SCAN+rVV10's single points, with its own PAW datasets and a cutoff of 600 eV.", "search": "Paths were searched with the potential PET-MAD (PET-MAD-S 1.6, learned from r²SCAN without spin), with D3(BJ) added. From 4 choices of reacting atoms it relaxed 240 poses with the bonds half made, tried to climb from 6 of them to saddles, and drove the bonds from 78 other starts, and found 0 paths. The choices were of these sorts: the group's H leaves with the other site's H; the group's H leaves with the other site's H, and its B atom bonds to that site. A path, or another reaction altogether, may exist.", "zero_point_terms": "They are harmonic, from the vibrations of 8 atoms at and around the reacting bonds, with all the others held. Each is for r²SCAN+rVV10's own states, and needn't suit a method whose value is between others. "}, "known_errors": ["This sort of step hasn't been checked against measurements. Where 17 of our saddles' energies from the gas were set against experiments, mostly for small molecules on silicon and metals, r²SCAN+rVV10 was off by 0.38 eV on average (70% of their mean size), and too low in 16. On the same structures the error was 0.30 eV (55%) in rev-vdW-DF2, 0.28 eV (51%) in RPBE.", "In 94 random steps of this kind, a second search with two to four times the tries found a path more than 0.1 eV lower, or one with no barrier, in 6, where barriers averaged 1.0 eV. Six slower ones hadn't ended, and neither search can find a mechanism that wasn't among its routes.", "On our structures, mostly of non-metals, VASP's single points repeated 133 of r²SCAN+rVV10's barriers to 0.008 eV on average (1% of their mean size), and 159 reaction energies to 0.012 eV (1%). A finer k-mesh moved such values by under 0.01 eV on average (under 1%), and by 0.17 eV at most.", "Energies are electronic ones, extrapolated to no smearing, with no zero-point, thermal or entropy terms and no spin–orbit coupling. They hold for this slab and coverage, and the slab's size wasn't varied for this case."], "doubts": ["Some of these results are doubtful; see the notes after them."], "reacting_bonds": {"where_the_product's_search_began": "the group's H leaves with the other site's H", "bonds_to_form": ["H161–H159"], "bonds_to_break": ["B160–H161", "Ge12–H159"]}, "outcome": "No path for this step was found, so the barrier is unknown. One search ended thus: “The search with the potential found no path.” The product is the lowest that a separate search with the potential found, relaxed by DFT.", "values": [{"quantity": "barrier", "definition": "No path was found.", "eV": null}, {"quantity": "reaction energy"}], "states": {"about": "All of these are r²SCAN+rVV10's, unless a key names another method. An atom's number is its place in the cell, and a bonded neighbour is any atom within about 1.3 times the sum of the covalent radii, which at a saddle can be a mere contact. Energies count from the surface before the step, with any arriving gas far away. Stiff vibrations are the harmonic ones above 1300 cm⁻¹, of the atoms around the reacting bonds alone. Bader's charges are left out where their basins were doubtful, and on a slab with covalent bonds between like atoms, where their signs can mislead. Löwdin's are on another scale, and are too positive by the electrons that their orbitals miss, as their mean shows. A slab's gap and edges are those of the whole thin slab at its k-points, surface states and underside included, so they aren't the material's own. Those points omit Γ, so they can overstate even the slab's gap, and serve only to compare states. Where a molecule has no bound empty level, its LUMO is a state of its box. The dipole is the whole cell's, and is positive where its positive end is on top.", "in_order": [{"state": "the surface before the step", "is": "a minimum", "energy_eV": 0.0, "lengths_Å": {"H161–H159": 5.61, "B160–H161": 1.2, "Ge12–H159": 1.54}, "stiff_vibrations_per_cm": [2050, 2550, 2675], "bonded_neighbours_Å": {"Ge12": "H159 1.54, Ge24 2.45, Ge28 2.45, Ge11 2.48", "H159": "Ge12 1.54", "B160": "H162 1.19, H161 1.20, Ge11 1.97, Ge27 2.39", "H161": "B160 1.20"}, "loewdin_charges_e": {"Ge12": 0.09, "H159": -0.01, "B160": -0.41, "H161": 0.06, "mean of all atoms": 0.03}, "gap_eV": {"r²SCAN+rVV10": 1.7, "HSE06-D3(BJ)": 2.09}, "band_edges_from_the_vacuum_eV": {"r²SCAN+rVV10": {"highest_filled": -5.17, "lowest_empty": -3.47}, "HSE06-D3(BJ)": {"highest_filled": -5.35, "lowest_empty": -3.26}}, "dipole_e_Å": 0.11}, {"state": "the surface after the step", "is": "a minimum", "stiff_vibrations_per_cm": [2514], "bonded_neighbours_Å": {"Ge12": "Ge11 2.32, Ge28 2.67, Ge24 2.67", "B160": "H162 1.21, Ge11 2.05, Ge23 2.12, Ge27 2.12"}, "loewdin_charges_e": {"Ge12": 0.06, "B160": -0.65, "mean of all atoms": 0.03}, "gap_eV": {"r²SCAN+rVV10": 1.36, "HSE06-D3(BJ)": 1.73}, "band_edges_from_the_vacuum_eV": {"r²SCAN+rVV10": {"highest_filled": -5.09, "lowest_empty": -3.74}, "HSE06-D3(BJ)": {"highest_filled": -5.25, "lowest_empty": -3.52}}, "dipole_e_Å": 0.2, "other_bonds_since_the_reactants": "Ge11–Ge24, Ge11–Ge28 and Ge23–B160 formed, and Ge11–Ge23 and Ge11–Ge27 parted"}, {"state": "the leaving gas", "is": "a molecule of H₂", "lengths_Å": {"H161–H159": 0.74}, "stiff_vibrations_per_cm": [4432], "bonded_neighbours_Å": {"H159": "H161 0.74", "H161": "H159 0.74"}, "loewdin_charges_e": {"H159": 0.04, "H161": 0.04, "mean of all atoms": 0.04}, "homo_lumo_gap_eV": {"r²SCAN+rVV10": 10.91, "HSE06-D3(BJ)": 11.49}}]}, "structures": {"about": "Positions in Å of the reacting groups and the atoms that hold them, with the vacuum along +z. The slab is periodic in its plane, so two bonded atoms may be printed a cell apart. The minima and saddles are r²SCAN+rVV10's.", "the surface before the step": "Ge11 8.83 7.81 15.46; Ge12 11.31 7.97 15.35; Ge23 8.14 5.99 14.01; Ge24 11.91 5.98 14.06; Ge27 8.05 10.02 14.17; Ge28 11.88 10.00 14.09; H159 11.88 7.95 16.78; B160 7.52 9.03 16.28; H161 6.37 8.74 16.10; H162 7.85 9.84 17.08", "the surface after the step": "Ge11 10.42 8.00 15.54; Ge12 12.73 8.00 15.68; Ge23 8.10 6.19 14.09; Ge24 11.90 6.05 14.06; Ge27 8.10 9.81 14.09; Ge28 11.90 9.95 14.06; B160 8.41 8.00 15.16; H162 7.86 8.00 16.23"}, "notes_on_the_results": {"doubts": ["As the surface before the step was relaxed, Ge27–B160 formed, so it may differ from its description.", "By the surface after the step, Ge11–Ge23 and Ge11–Ge27 parted too. The equation doesn't show that, and the energies include it."]}, "run_times": ["relaxations with the learned potential PET-MAD and D3(BJ) (162 atoms): 53 s on 8 vCPUs (AMD EPYC).", "search for the step's paths with the learned potential PET-MAD and D3(BJ), 2 runs (162 atoms): 6,557 to 21,528 s each on 16 vCPUs (AMD EPYC, Intel Xeon).", "search for the lowest product with the learned potential PET-MAD and D3(BJ) (162 atoms): 269 s on 16 vCPUs (Intel Xeon).", "r²SCAN+rVV10 relaxation in our DFT code, with the learned potential PET-MAD choosing the steps, 3 runs (160 to 162 atoms): 588 to 725 s each on 16 vCPUs (Intel Xeon).", "r²SCAN+rVV10 single point in our DFT code, with a search for lower electronic states, 3 runs (160 to 162 atoms): 285 to 383 s each on 16 vCPUs (AMD EPYC).", "r²SCAN+rVV10 relaxation of a molecule in our DFT code, with the learned potential PET-MAD choosing the steps (2 atoms): 37 s on 8 vCPUs (Intel Xeon).", "r²SCAN+rVV10 single point of a molecule in our DFT code, with a search for lower electronic states, 2 runs (2 atoms): 42 to 46 s each on 8 vCPUs (Intel Xeon).", "rev-vdW-DF2 single point of a molecule in our DFT code, with a search for lower electronic states (2 atoms): 30 s on 8 vCPUs (Intel Xeon).", "RPBE single point of a molecule in our DFT code, with a search for lower electronic states (2 atoms): 17 s on 8 vCPUs (Intel Xeon).", "HSE06-D3(BJ) single point of a molecule in our DFT code, with a search for lower electronic states (2 atoms): 25 s on 8 vCPUs (Intel Xeon).", "ωB97M-V single point of a molecule in our DFT code, with a search for lower electronic states (2 atoms): 82 s on 8 vCPUs (Intel Xeon).", "rev-vdW-DF2 single point in our DFT code, with a search for lower electronic states, 2 runs (160 to 162 atoms): 168 to 192 s each on 16 vCPUs (AMD EPYC).", "RPBE single point in our DFT code, with a search for lower electronic states, 2 runs (160 to 162 atoms): 218 to 287 s each on 16 vCPUs (AMD EPYC, Intel Xeon).", "HSE06-D3(BJ) single point in our DFT code, with a search for lower electronic states, 2 runs (160 to 162 atoms): 39 to 58 s each on one H100.", "ωB97M-V single point in our DFT code, with a search for lower electronic states, 2 runs (160 to 162 atoms): 118 to 120 s each on one H100.", "r²SCAN+rVV10 single point in our DFT code, with a search for lower electronic states, 2 runs (160 to 162 atoms): 422 to 1,594 s each on 60 vCPUs (AMD EPYC, Intel Xeon).", "r²SCAN+rVV10 force constants by finite differences in our DFT code, 2 runs (160 to 162 atoms): 818 to 1,726 s each on 16 vCPUs (AMD EPYC).", "r²SCAN+rVV10 force constants by finite differences in our DFT code (2 atoms): 42 s on 8 vCPUs (Intel Xeon)."]}